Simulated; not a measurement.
{"formula": "Ag6Mo10O33", "space_group": "P-1", "property": "the electronic and static permittivities, Born charges and optical vibrations at Γ", "method": {"name": "the dielectric response, starting from the crystal as relaxed in HSEsol", "program": "our DFT code", "run_in": "HSEsol", "as_run": ["Our DFT code calculated the response to a field and the vibrations at Γ by perturbation theory in HSEsol, for the relaxed crystal. The force constants come from a coarser k-mesh than usual, and are corrected by the change that r²SCAN shows between the two."], "by_quantity": ["birefringence: HSEsol, of the electrons alone, at long wavelengths; in size", "refractive index: HSEsol, of the electrons alone, at long wavelengths"], "in_general": "Perturbation theory gives the electronic permittivity and, except in most magnets, the Born charges. Where it can't take the ground state's functional, another stands in. Harmonic vibrations give the ions' part. Against measurements, r²SCAN's electronic permittivity was typically 5% off (HSE06's 2%), at worst 31% high or 66% low, and the top frequency 3%. Across 120 crystals, r²SCAN's static permittivity was typically 4% off below 20, and 21% above. Our DFT code gives the electrons' response and force constants. A repeat uses VASP. Our own scripts take slopes where runs give only forces or Berry phases, impose symmetry and sum rules, find the modes, and apply Gonze and Lee's formulas."}, "notes": ["Our DFT code calculated the response to a field and the vibrations at Γ by perturbation theory in HSEsol, for the relaxed crystal. The force constants come from a coarser k-mesh than usual, and are corrected by the change that r²SCAN shows between the two."], "values": {"electronic_permittivity": 4.25, "static_permittivity": 13.3, "refractive_index": 2.062, "birefringence": 0.188, "lowest_optical_vibration_at_Γ_in_cm⁻¹": 30, "highest_vibration_at_Γ_without_the_longitudinal_shift_in_cm⁻¹": 1033, "highest_vibration_at_Γ_with_the_longitudinal_shift_in_cm⁻¹": 1035}, "structure": {"cell": {"a": 7.45, "b": 8.562, "c": 11.297, "alpha": 77.78, "beta": 76.2, "gamma": 72.97}, "sites": [["Ag", "2i", 0.206, 0.4275, 0.1798], ["Ag", "2i", 0.3502, 0.0039, 0.2474], ["Ag", "2i", 0.516, 0.4108, 0.7321], ["Mo", "2i", 0.0663, 0.7755, 0.5259], ["Mo", "2i", 0.1535, 0.1975, 0.9526], ["Mo", "2i", 0.1805, 0.0003, 0.6837], ["Mo", "2i", 0.2864, 0.8067, 0.9925], ["Mo", "2i", 0.4344, 0.2198, 0.4763], ["O", "1a", 0, 0, 0], ["O", "2i", 0.0336, 0.0033, 0.3771], ["O", "2i", 0.0245, 0.6432, 0.6571], ["O", "2i", 0.1041, 0.1652, 0.7612], ["O", "2i", 0.105, 0.6781, 0.0403], ["O", "2i", 0.1839, 0.1932, 0.0986], ["O", "2i", 0.1851, 0.6566, 0.4165], ["O", "2i", 0.19, 0.1683, 0.5059], ["O", "2i", 0.2087, 0.8362, 0.7995], ["O", "2i", 0.2624, 0.3431, 0.866], ["O", "2i", 0.2912, 0.831, 0.5452], ["O", "2i", 0.319, 0.8115, 0.1367], ["O", "2i", 0.3495, 0.0063, 0.9125], ["O", "2i", 0.3926, 0.3512, 0.5771], ["O", "2i", 0.4045, 0.3428, 0.3382], ["O", "2i", 0.4467, 0.0038, 0.6201], ["O", "2i", 0.4842, 0.6684, 0.9341]], "relaxed_in": "HSEsol", "starting_structure": "a calculated one from the Materials Project"}, "notes_on_the_results": {"notes": ["Electronic permittivity ε∞, with the ions held: principal values of 3.78, 4.43 and 4.54, with a mean of 4.25. Well below the gap and above the vibrations, the mean gives a refractive index of 2.062, and the birefringence is 0.188.", "Born charges in e, as means over directions, with their range over an element's sites: Ag +1.36 to +1.53, Mo +4.81 to +5.68, O −2.73 to −1.32.", "Static permittivity, with the ions free and the cell held: principal values of 8.65, 12.9 and 18.3, with a mean of 13.3. Of the 9.05 that the ions add to the mean, 0.84 comes from the vibration at 93 cm⁻¹ (kinetic energy 46% Ag, 31% Mo and 22% O). The lowest vibration that adds 0.1 or more is at 47 cm⁻¹ (55% Ag, 27% Mo and 18% O), and adds 0.42. The polar vibrations' mean frequency, weighted by what each adds and taken over inverse squares, is 103 cm⁻¹. That leaves out those under 47 cm⁻¹, which together add only 0.06.", "Optical vibrations at Γ, without the longitudinal shift, run from 30 to 1033 cm⁻¹, and number 144. The lowest one's kinetic energy is 77% Ag and 15% Mo, and the highest one's 89% O and 11% Mo. With the field that a long polar wave brings, the highest frequency in any direction is 1035 cm⁻¹."]}, "run_times": {"this_calculation": ["Our DFT code, HSEsol DFPT Γ-point phonons with their ground state (49 atoms, 8 k-points): 4.7 h on 32 vCPUs (AMD EPYC).", "Our DFT code, r²SCAN DFPT Γ-point phonons with their ground state, 2 runs (49 atoms): 5.6 min (8 k-points) and 5.9 min (32 k-points) on 16 vCPUs.", "Our DFT code, HSEsol single point (49 atoms, 8 k-points): 5.9 min on 16 vCPUs (AMD EPYC).", "Our DFT code, HSEsol DFPT permittivity and Born charges with their ground state (49 atoms, 8 k-points): 52 min on 32 vCPUs (Intel Xeon).", "Together these used 182 vCPU-hours."]}}